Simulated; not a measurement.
{"title": "the first reaction of H• near the Si–Si dimer bond of (*Ge)₂(*SiH)SiH, on Si(100)-(2×1), with one H on each dimer atom", "sort": "an etchant's first reaction at a bond", "process": "chemical etching, by neutral molecules or atoms in a vacuum, with no ions, light or solvent", "equation": "the surface + H(g) → H (on the site's own Si49), with the surface's Ge48–Si49 parted", "notation": "A star marks an atom that is bound to the rest of the solid, a dot a dangling bond, and (g) one molecule or atom in the gas.", "surface": "Si(100)-(2×1), with one H on each dimer atom. Ge took the place of two of the Si atoms that bind the reacting atom to the solid.", "molecules": ["H, hydrogen atom"], "method": {"slab": "The slab was cut from the bulk crystal, with 7 atomic layers and an H-capped back. The lowest 2 layers and their H are held. For this record DFT relaxed all but the 32 held atoms of the slab's 80 (Ge₂Si₅₄H₂₄), in a periodic cell of 10.87 by 10.87 Å at 90° (1.18 nm²) that is 25 Å high.", "dft": "Plane-wave PAW DFT, with a cutoff of 510 eV (around which the plane waves fade out), a 2×2 mesh of k-points shifted from Γ by 0.5 and 0.5 of a step, Gaussian smearing of 0.01 eV and a dipole correction. Each gas is one molecule in a box, at the same cutoff. Structures were converged on r²SCAN+rVV10's own forces, to 0.03 eV/Å unless a doubt says otherwise, by our optimiser, in which a learned potential only chooses the next point. Each energy is then a single point with a search for lower electronic states, magnetic ones included. The values in HSE06-D3(BJ), rev-vdW-DF2 and RPBE are such single points on r²SCAN+rVV10's structures, and not those methods' own minima or saddles. RPBE has no dispersion term, so can put a state that dispersion binds, as it does a large adsorbed molecule, far too high.", "search": "Paths were searched with the potential PET-MAD (PET-MAD-S 1.6, learned from r²SCAN without spin), with D3(BJ) added. From 2 choices of reacting atoms it relaxed 80 poses with the bonds half made, tried to climb from 8 of them to saddles, and drove the bonds from 26 other starts, and found 3 paths, repeats included. The choices were of these sorts: at the reacting atom; at its neighbour. One of the lowest paths was then tried in DFT. A lower path, or another reaction altogether, may exist. Any barrier between the gas and the path's start wasn't searched for in DFT. Beside those counts, a second search from 29 new starts, with another learned potential, offered DFT no further path. Paths that begin after some other reaction were refused.", "clusters": "A value “on a cluster” is the slab's in HSE06-D3(BJ), plus the named method's less HSE06-D3(BJ)'s on H17Ge2Si7, which is cut from each structure around the reacting atoms, with H on its 12 cut bonds. A gas is its own cluster. Those runs are the DFT code's, all-electron and scalar-relativistic, with the functionals in x2c-TZVPPall with added diffuse functions, and with no counterpoise correction. CCSD(T) is on restricted Hartree–Fock orbitals, with a frozen core and frozen natural orbitals, in x2c-TZVPPall, and MP2 adds the step to x2c-QZVPPall with diffuse functions, without extrapolating. Whatever the cluster leaves out, such as most of a molecule's binding by dispersion, stays the hybrid's. As a test of the cut, the change from r²SCAN+rVV10 to HSE06-D3(BJ) in the reaction energy differs by 0.00 eV between cluster and slab, or 0% of that value.", "zero_point_terms": "They are harmonic, from the vibrations of 7 atoms at and around the reacting bonds, with all the others held.", "warnings": "The optimiser's points go through the program's interface for dynamics, which can warn of a trajectory's energy whenever the search jumps to an unrelated structure. A real change of electronic state at a given structure shows against its single point, and is then listed as a doubt."}, "known_errors": ["For five abstractions of H from silanes and germane by H or Br atoms in the gas, whose measured activation energies are 0.03 to 0.22 eV, r²SCAN+rVV10 and HSE06-D3(BJ) gave no barrier, and CCSD(T) on r²SCAN+rVV10's paths was 67% too low, so all missed our mark. The highest step of one atom's removal didn't predict the measured activation energies of eight whole etches of Si and SiO₂, and missed our mark. Three of those, all by halogens or their atoms, had a stage for which no path to a stable product was found, and the other five were off by 0.8 eV on average (about 80%).", "In a random 44 steps with a whole barrier, a harder search from another seed moved that by a mean 0.04 eV (3%), and lowered no highest saddle by over 0.05 eV, but in two it found only a barrier 0.3 or 0.5 eV (5 or 48%) higher. Of eight with a partial or stray path, it lowered one by 1.05 eV (75% of those barriers' mean). Of 11 with no barrier, it gave a saddle in one. ", "Energies are electronic ones, extrapolated to no smearing, with no zero-point, thermal or entropy terms and no spin–orbit coupling. They hold for this slab and coverage, and the slab's size wasn't varied for this case.", "Only this bond was searched, so the etchant may react more easily at another. "], "doubts": ["Semilocal DFT spreads an unpaired electron too widely, which usually lowers a radical's barriers, and can remove them.", "This is the flat monohydride, whereas a wafer that was last cleaned in HF is rougher and richer in H.", "Some of these results are doubtful; see the notes after them."], "reacting_bonds": {"mechanism_searched": "A search for the cleavage of just this bond found no path from the whole etchant and surface. So this one asked only for the radical's binding to either of its atoms, and the equation tells what followed. A further try then did find a path for that cleavage, which has a record of its own.", "how_the_search_began": "at the reacting atom", "bonds_to_form": ["Si49–H81"]}, "outcome": "No barrier was found along this path. DFT followed it downhill to the reacted state. It starts 0.07 eV below the reactants apart, with the gas's nearest atom 2.4 Å from one of the surface's.", "values": [{"quantity": "barrier from the path's start to its end", "definition": "No saddle was found, in r²SCAN+rVV10. The other methods didn't test that.", "eV": {"r²SCAN+rVV10": 0.0}}, {"quantity": "reaction energy", "definition": "The energy of the path's end less that of the reactants apart. It's negative where the step releases energy. The product is the minimum in which this path ends, and may not be the lowest.", "eV": {"r²SCAN+rVV10": -1.16, "CCSD(T) on a cluster": -1.07, "HSE06-D3(BJ)": -1.07, "rev-vdW-DF2": -1.29, "RPBE": -1.08, "ωB97M-V on a cluster": -1.18}, "agreement": "The slab's 3 methods with dispersion agree on the sign, and span 0.22 eV, or 19% of r²SCAN+rVV10's value. RPBE, without dispersion, has the same sign as r²SCAN+rVV10.", "zero_point_term_to_add_eV": {"r²SCAN+rVV10": 0.2}}], "states": {"about": "All of these are r²SCAN+rVV10's, unless a key names another method. An atom's number is its place in the cell, and a bonded neighbour is any atom within about 1.3 times the sum of the covalent radii, which at a saddle can be a mere contact. Energies count from the surface before the step, with any arriving gas far away. Stiff vibrations are the harmonic ones above 1300 cm⁻¹, of the atoms around the reacting bonds alone. Bader's charges are left out where their basins were doubtful, and on a slab with covalent bonds between like atoms, where their signs can mislead. Löwdin's are on another scale, and are too positive by the electrons that their orbitals miss, as their mean shows. Atoms' moments are Hirshfeld's. A slab's gap and edges are those of the whole thin slab at its k-points, surface states and underside included, so they aren't the material's own. Those points omit Γ, so they can overstate even the slab's gap, and serve only to compare states. The dipole is the whole cell's, and is positive where its positive end is on top.", "in_order": [{"state": "the surface before the step", "is": "a minimum", "stiff_vibrations_per_cm": [2155, 2163], "bonded_neighbours_Å": {"Si49": "H73 1.49, Ge48 2.39, Ge41 2.39, Si52 2.40"}, "loewdin_charges_e": {"Si49": 0.21, "mean of all atoms": 0.04}, "gap_eV": {"r²SCAN+rVV10": 1.68, "HSE06-D3(BJ)": 2.11}, "band_edges_from_the_vacuum_eV": {"r²SCAN+rVV10": {"highest_filled": -5.21, "lowest_empty": -3.53}, "HSE06-D3(BJ)": {"highest_filled": -5.45, "lowest_empty": -3.34}}, "dipole_e_Å": 0.04}, {"state": "the arriving gas", "is": "an atom of H", "bonded_neighbours_Å": {"H81": "none"}, "loewdin_charges_e": {"H81": 0.0, "mean of all atoms": 0.0}, "moments_muB": {"molecule": 1.0, "H81": 1.0}}, {"state": "the path's start", "is": "no minimum, but the point from which DFT's free relaxation began, as the potential's search placed it", "energy_eV": -0.07, "lengths_Å": {"Si49–H81": 3.35}}, {"state": "the path's end", "is": "a minimum", "energy_eV": -1.16, "lengths_Å": {"Si49–H81": 1.5}, "stiff_vibrations_per_cm": [2117, 2150, 2178], "bonded_neighbours_Å": {"Si49": "H73 1.49, H81 1.50, Si52 2.38, Ge41 2.43", "H81": "Si49 1.50"}, "loewdin_charges_e": {"Si49": 0.28, "H81": -0.07, "mean of all atoms": 0.04}, "moments_muB": {"cell": 1.0, "Ge48": 0.46}, "gap_eV": {"r²SCAN+rVV10": 0.69, "HSE06-D3(BJ)": 1.03}, "dipole_e_Å": 0.01, "other_bonds_since_the_reactants": "Ge48–Si49 parted"}]}, "structures": {"about": "Positions in Å of the reacting groups and the atoms that hold them, with the vacuum along +z. The minima and saddles are r²SCAN+rVV10's. The slab is periodic in its plane, so two bonded atoms may be printed a cell apart.", "the path's start": "Ge41 4.15 6.73 13.76; Ge48 1.42 4.00 13.75; Si49 3.25 4.90 15.00; Si52 4.95 3.21 14.96; H73 2.88 5.27 16.40; H81 4.60 5.69 17.96", "the path's end": "Ge41 4.13 6.67 13.83; Ge48 1.35 3.99 13.66; Si49 3.79 5.03 15.59; Si52 5.08 3.11 15.01; H73 2.45 4.80 16.18; H81 4.61 5.62 16.70"}, "notes_on_the_results": {"doubts": ["By the path's end, Ge48–Si49 parted too. The search didn't ask for that, and the energies include it."]}, "run_times": ["r²SCAN+rVV10 relaxation, with the learned potential PET-MAD choosing the steps, 8 runs (80 to 81 atoms): 48 to 493 s each on 16 vCPUs (AMD EPYC, Intel Xeon).", "r²SCAN+rVV10 single point, with a search for lower electronic states, 12 runs (80 to 81 atoms): 94 to 293 s each on 16 vCPUs (AMD EPYC, Intel Xeon).", "search for the step's paths with the learned potential PET-MAD and D3(BJ), 2 runs (81 atoms): 414 to 2,315 s each on 16 vCPUs (AMD EPYC).", "starts for a second search with the learned potential PET-MAD and D3(BJ), 2 runs (81 atoms): 133 to 166 s each on 8 vCPUs (AMD EPYC).", "searches for saddles and their ends with a learned potential, and not DFT, 2 runs (81 atoms): 35 to 63 s each on one shared H100.", "r²SCAN+rVV10 relaxation of a molecule in the DFT code, with the learned potential PET-MAD choosing the steps (1 atoms): 36 s on 8 vCPUs (AMD EPYC).", "r²SCAN+rVV10 single point of a molecule in the DFT code, with a search for lower electronic states (1 atoms): 39 s on 8 vCPUs (AMD EPYC).", "r²SCAN+rVV10 search for saddles and their ends in the DFT code, with the learned potential PET-MAD choosing the steps, 2 runs (81 atoms): 528 to 3,890 s each on 16 vCPUs (AMD EPYC, Intel Xeon).", "search for the lowest product with the learned potential PET-MAD and D3(BJ) (81 atoms): 111 s on 16 vCPUs (Intel Xeon).", "rev-vdW-DF2 single point of a molecule in the DFT code, with a search for lower electronic states (1 atoms): 11 s on 8 vCPUs (AMD EPYC).", "RPBE single point of a molecule in the DFT code, with a search for lower electronic states (1 atoms): 8 s on 8 vCPUs (AMD EPYC).", "HSE06-D3(BJ) single point of a molecule in the DFT code, with a search for lower electronic states (1 atoms): 8 s on 8 vCPUs (AMD EPYC).", "ωB97M-V single point of a molecule in the DFT code, with a search for lower electronic states (1 atoms): 20 s on 8 vCPUs (AMD EPYC).", "rev-vdW-DF2 single point, with a search for lower electronic states, 4 runs (80 to 81 atoms): 47 to 89 s each on 16 vCPUs (AMD EPYC, Intel Xeon).", "RPBE single point, with a search for lower electronic states, 4 runs (80 to 81 atoms): 38 to 76 s each on 16 vCPUs (AMD EPYC, Intel Xeon).", "HSE06-D3(BJ) single point, with a search for lower electronic states, 3 runs (80 to 81 atoms): 12 to 15 s each on one H200.", "ωB97M-V single point, with a search for lower electronic states, 2 runs (80 to 81 atoms): 28 to 29 s each on one H200.", "r²SCAN+rVV10 force constants by finite differences in the DFT code, 5 runs (80 to 81 atoms): 316 to 1,585 s each on 16 vCPUs (AMD EPYC, Intel Xeon).", "r²SCAN+rVV10 force constants by finite differences in the DFT code (1 atoms): 29 s on 8 vCPUs (AMD EPYC).", "single points of a molecule or a capped cluster in HSE06-D3(BJ), ωB97M-V, r²SCAN+rVV10, in a triple-zeta basis, in the DFT code, 5 runs (1 to 26 atoms): 4 to 97 s each on 8 vCPUs (AMD EPYC, Intel Xeon).", "CCSD(T) of a molecule or a capped cluster in a triple-zeta basis, with MP2 in a quadruple-zeta one, in the DFT code, 4 runs (23 to 26 atoms): 120 to 659 s each on 32 vCPUs (AMD EPYC, Intel Xeon).", "CCSD(T) of a molecule or a capped cluster in a triple-zeta basis, with MP2 in a quadruple-zeta one, in the DFT code (1 atoms): 3 s on 8 vCPUs (AMD EPYC).", "search for open lines to the bond with the learned potential PET-MAD and D3(BJ) (81 atoms): 220 s on 16 vCPUs (AMD EPYC).", "r²SCAN+rVV10 search for a direct attack in the DFT code, with the learned potential PET-MAD choosing the steps, 5 runs (81 atoms): 362 to 934 s each on 16 vCPUs (AMD EPYC, Intel Xeon).", "first guesses at the step's saddles with the learned potential PET-MAD and D3(BJ) (81 atoms): 211 s on 16 vCPUs (AMD EPYC).", "relaxations with a learned potential, and not DFT (81 atoms): 11 s on one shared H100.", "checks of the proposed structures with the learned potential PET-MAD and D3(BJ) (81 atoms): 15 s on 8 vCPUs (AMD EPYC).", "search for an intact product with the learned potential PET-MAD and D3(BJ) (81 atoms): 319 s on 16 vCPUs (AMD EPYC).", "HSE06-D3(BJ) single point, with a search for lower electronic states (81 atoms): 640 s on 16 vCPUs (Intel Xeon).", "ωB97M-V single point, with a search for lower electronic states (81 atoms): 950 s on 16 vCPUs (Intel Xeon)."]}